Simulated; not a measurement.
{"formula": "Sc3Ir", "space_group": "Pnma", "property": "plasma frequency and Fermi velocity", "method": {"name": "r²SCAN", "program": "The DFT code and BoltzTraP2 26.3.1", "known_error": "In our tests on 28 metals, its plasma frequencies missed the measured ones by 13% in the median and were mostly too high, most of all in the magnets Fe and FeSn, at 1.7 and 2.6 times the measured."}, "notes": ["BoltzTraP2 interpolated the bands from 720 irreducible k-points. The sums over the Fermi surface are at 300 K, without spin–orbit coupling. The plasma frequency is Drude's, unscreened. All electrons are taken to have one mean free path λ, which isn't calculated. Correlations that make electrons heavier are left out."], "caution": "The crystal's structure or ground state is in some doubt; see the notes after the results.", "structure": {"cell": {"a": 6.754, "b": 8.358, "c": 6.063}, "sites": [["Sc", "4c", 0.0324, 0.25, 0.1023], ["Sc", "8d", 0.1778, 0.0558, 0.6808], ["Ir", "4c", 0.3965, 0.25, 0.9748]], "relaxed_in": "r²SCAN", "starting_structure": "a calculated one, made by putting other elements into a structure from the Materials Project or the Crystallography Open Database and relaxing it with the learned potential PET-OMat"}, "values": {"plasma_frequency_eV": 1.77, "rms_fermi_velocity_1e5_m_per_s": 2.15, "resistivity_times_mean_free_path_1e-16_ohm_m2": 36.6, "lowest_plasma_frequency_eV": 1.65, "highest_plasma_frequency_eV": 1.91, "resistivity_times_mean_free_path_along_best_axis_1e-16_ohm_m2": 31.7, "resistivity_times_mean_free_path_along_worst_axis_1e-16_ohm_m2": 41.6}, "ground_state": {"method": "r²SCAN", "program": "dft", "energy_above_hull_meV_per_atom": 36, "magnetic_order": "none"}, "notes_on_the_results": {"notes": ["The plasma frequency is 1.91 eV along b, 1.72 along c and 1.65 along a, with a root mean square of 1.77. On their own k-mesh, these sums have 0.56 states per eV and atom at the Fermi level.", "The resistivity times λ is 31.7 × 10⁻¹⁶ Ω m² along b, 37.8 along c and 41.6 along a, with a harmonic mean of 36.6.", "The remaining notes are on the crystal's structure and ground state.", "Learned potentials relaxed some other structures of this formula and put them higher, and DFT didn't calculate them, so one may still be lower."]}, "run_times": {"this_property": ["r²SCAN single point with band energies, 7 runs (16 atoms, 144 k-points): from 15 s (bands at 45 k-points) to 93 s (bands at 320 k-points) on 16 vCPUs (Intel Xeon), summing to 6.2 min.", "BoltzTraP2, band interpolation and Boltzmann transport, 4 runs (16 atoms, 11 bands): from 3 s (45 irreducible k-points) to 6 s (720 irreducible k-points) on 4 vCPUs (AMD EPYC), summing to 17 s.", "Together these used 1.7 vCPU-hours."]}}